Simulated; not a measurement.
{"material": "amorphous Si₈₆C₁₄ at 2.312 g/cm³", "family": "covalent amorphous films", "design": {"base": "Si", "second": "C", "second_percent": 14, "third": null, "third_percent": 0, "fourth": null, "fourth_percent": 0, "packing": 97}, "nominal_atomic_percent": {"C": 14.0, "Si": 86.0}, "method": "One cell of this glass, which learned potentials quenched from the melt and DFT then relaxed. One cell's values scatter about the glass's. Springs hindered gas molecules from forming while it was hot, and where there is Si they also hinder any O from bonding to C or H. The density is an input. So fast a quench leaves far more dangling bonds than a real film has, and the composition may really crystallise or unmix. VASP then calculated the cells in r²SCAN+rVV10 at one k-point, without spin. A cell counts as relaxed if no force is over 0.15 eV/Å. A learned potential proposes how the ions follow a strain or a field, and directions in which it slides are pinned. That can leave one cell's modulus a fifth too high. The moduli are Voigt's averages, an upper bound. Neighbours are counted within 0.4 Å of the sum of their covalent radii but not across four-membered rings, and their means are over the atoms other than hydrogen. The mean bond length averages each kind of bond's median, and leaves out bonds to hydrogen. The formation energy is from the elements' crystals and molecules, whose runs had their own cutoff and k-meshes, with no correction. The electrons' responses are plain r²SCAN's. The spectrum is of independent electrons on a finer mesh, with the empty bands raised by HSE06's shift. The index is at 633 nm, from ε∞ in a finite field, with that spectrum's dispersion. A defect's absorption can pull a cell's index below √ε∞.", "check_against_measurements": {"summary": "Against measurements on deposited films, at their measured densities, this method's mean error, and its root-mean-square error in a change, were: Young's modulus 15% high and 31% (9 cases, and 4 with no value); index 31% high and 76% (10 cases, and 7 with no value); dielectric constant κ 4% low and 23% (13 cases, and 1 with no value). Over amorphous materials of all sorts, they were 1% high and 2% for 50 bond lengths, and 1% high and 13% for 53 coordination numbers. The index did no better than predicting no change. No formation energy or thermal conductivity was compared.", "properties": {"Young's modulus": {"bar": "missed, with an error in a change of 31%, against a bar of 22% and 143% for predicting no change", "least_change_taken_as_resolved": "37%"}, "dielectric constant κ": {"bar": "missed, with an error in a change of 23%, against a bar of 15% and 40% for predicting no change", "least_change_taken_as_resolved": "27%"}, "mean bond length": {"bar": "missed, with an error in a change of 2.7% among films, against a bar of 2% and 22% for predicting no change", "least_change_taken_as_resolved": "4%"}, "mean coordination number": {"bar": "missed, with an error in a change of 13% (15% among films), against a bar of 10% and 69% for predicting no change", "least_change_taken_as_resolved": "17%"}}, "failed": {"refractive index": "an error in a change of 76%, against a bar of 3.5% and 18% for predicting no change"}}, "atoms_in_the_cell": {"C": 14, "Si": 86}, "density_g_per_cm3": 2.312, "youngs_modulus_gpa": 116.287, "mean_coordination": 3.92, "mean_bond_length_angstrom": 2.25, "formation_energy_ev_per_atom": 0.325, "pressure_gpa": -2.993, "bulk_modulus_gpa": 72.093, "shear_modulus_gpa": 47.226, "failures": [], "structure_from_the_learned_potential": {"cubic_cell_side_angstrom": 12.288, "positions_angstrom": {"C": [[8.752, 11.495, 4.048], [5.672, 10.577, 1.17], [6.961, 1.661, 4.483], [0.786, 2.236, 3.893], [10.024, 2.083, 4.051], [9.164, 10.74, 10.116], [2.583, 11.378, 1.329], [3.425, 9.946, 11.016], [9.51, 1.285, 6.541], [2.568, 4.608, 3.705], [3.31, 4.909, 0.916], [5.419, 11.268, 4.392], [2.671, 1.907, 1.416], [3.007, 7.48, 6.945]], "Si": [[4.143, 5.834, 11.783], [0.346, 6.529, 2.106], [11.421, 3.668, 10.07], [10.684, 0.193, 7.474], [1.487, 0.171, 8.795], [6.711, 8.095, 10.637], [7.498, 10.883, 0.511], [2.32, 6.564, 10.471], [11.661, 1.106, 9.417], [10.375, 2.813, 5.8], [8.742, 0.955, 4.808], [10.408, 6.824, 1.411], [3.921, 10.353, 0.509], [10.43, 7.74, 11.384], [5.991, 5.182, 3.257], [3.855, 10.008, 4.557], [5.814, 9.11, 7.767], [8.703, 6.91, 5.433], [12.122, 9.038, 10.164], [9.381, 4.65, 1.154], [8.609, 9.326, 11.25], [6.237, 6.858, 5.023], [1.484, 6.553, 6.656], [5.682, 8.735, 1.774], [1.882, 8.727, 11.313], [6.669, 3.5, 4.783], [9.39, 10.609, 8.219], [12.055, 11.93, 0.057], [11.557, 1.263, 3.312], [11.03, 11.212, 10.363], [9.471, 8.069, 3.436], [7.189, 10.548, 4.707], [2.137, 1.006, 4.5], [1.717, 3.168, 2.556], [3.551, 8.283, 2.659], [5.036, 4.256, 10.237], [8.634, 4.719, 4.729], [8.532, 1.942, 10.295], [7.176, 8.503, 3.564], [6.903, 1.341, 2.55], [4.36, 8.315, 6.095], [0.428, 11.191, 7.06], [3.062, 3.063, 10.353], [9.004, 6.304, 7.814], [0.231, 3.53, 5.197], [6.313, 2.377, 10.813], [5.394, 11.877, 2.59], [3.308, 4.15, 5.386], [6.417, 0.456, 7.628], [8.697, 12.131, 2.149], [8.294, 1.934, 7.867], [1.532, 8.425, 1.388], [5.308, 5.544, 8.371], [3.592, 7.139, 8.645], [6.121, 2.862, 0.83], [10.069, 3.756, 3.232], [5.369, 4.873, 6.147], [4.657, 8.978, 9.854], [8.768, 4.103, 7.053], [11.027, 9.488, 6.932], [7.371, 10.671, 7.078], [0.87, 10.613, 1.645], [1.686, 11.106, 5.098], [10.187, 10.164, 4.441], [12.015, 7.595, 8.113], [3.775, 3.088, 0.493], [7.823, 11.998, 10.716], [2.586, 2.155, 8.119], [1.018, 5.63, 4.307], [3.218, 11.827, 10.434], [5.546, 0.307, 9.851], [12.138, 11.217, 3.655], [10.06, 2.944, 11.88], [2.063, 0.511, 0.135], [1.203, 4.472, 10.85], [10.608, 1.075, 1.141], [6.953, 7.152, 8.543], [3.745, 5.585, 2.623], [3.678, 1.925, 5.966], [7.064, 5.029, 1.197], [10.664, 6.094, 9.483], [6.057, 6.954, 0.234], [3.24, 0.455, 2.466], [1.614, 4.115, 7.031], [1.385, 4.79, 0.887], [5.573, 0.656, 5.403]]}}, "structure_relaxed_by_dft": {"cubic_cell_side_angstrom": 12.288, "positions_angstrom": {"C": [[8.726, 11.487, 4.028], [5.691, 10.566, 1.183], [6.948, 1.665, 4.463], [0.783, 2.218, 3.876], [10.032, 2.037, 4.022], [9.153, 10.743, 10.083], [2.579, 11.339, 1.384], [3.435, 9.945, 11.029], [9.46, 1.293, 6.529], [2.583, 4.585, 3.671], [3.289, 4.897, 0.889], [5.399, 11.265, 4.411], [2.666, 1.885, 1.378], [2.975, 7.519, 6.972]], "Si": [[4.144, 5.833, 11.768], [0.352, 6.522, 2.078], [11.343, 3.722, 9.978], [10.646, 0.183, 7.437], [1.449, 0.169, 8.793], [6.725, 8.095, 10.648], [7.498, 10.883, 0.496], [2.31, 6.586, 10.465], [11.592, 1.076, 9.404], [10.382, 2.791, 5.77], [8.727, 0.952, 4.793], [10.42, 6.846, 1.405], [3.911, 10.321, 0.546], [10.45, 7.818, 11.425], [6.015, 5.165, 3.242], [3.831, 9.993, 4.528], [5.79, 9.133, 7.769], [8.717, 6.874, 5.435], [12.115, 9.106, 10.17], [9.426, 4.644, 1.202], [8.613, 9.34, 11.251], [6.263, 6.8, 5.029], [1.448, 6.555, 6.687], [5.694, 8.711, 1.77], [1.872, 8.75, 11.291], [6.718, 3.519, 4.778], [9.388, 10.588, 8.188], [12.071, 11.881, 0.061], [11.56, 1.225, 3.291], [11.019, 11.242, 10.379], [9.456, 8.056, 3.422], [7.176, 10.547, 4.728], [2.149, 1.01, 4.482], [1.697, 3.151, 2.515], [3.553, 8.292, 2.643], [5.04, 4.272, 10.211], [8.717, 4.637, 4.975], [8.565, 1.9, 10.304], [7.153, 8.488, 3.607], [6.905, 1.348, 2.519], [4.319, 8.352, 6.116], [0.42, 11.192, 7.039], [3.042, 3.124, 10.322], [9.019, 6.41, 7.841], [0.188, 3.573, 5.122], [6.339, 2.401, 10.776], [5.398, 11.88, 2.598], [3.284, 4.134, 5.369], [6.437, 0.484, 7.627], [8.697, 12.137, 2.125], [8.309, 1.969, 7.899], [1.529, 8.408, 1.353], [5.337, 5.562, 8.363], [3.604, 7.132, 8.662], [6.117, 2.865, 0.797], [10.022, 3.768, 3.316], [5.351, 4.845, 6.143], [4.673, 8.968, 9.874], [9.131, 4.109, 7.33], [11.043, 9.456, 6.969], [7.369, 10.672, 7.089], [0.851, 10.577, 1.679], [1.685, 11.123, 5.097], [10.175, 10.158, 4.442], [12.022, 7.591, 8.147], [3.765, 3.076, 0.454], [7.811, 11.991, 10.697], [2.551, 2.161, 8.106], [1.03, 5.64, 4.273], [3.21, 11.84, 10.426], [5.555, 0.325, 9.844], [12.129, 11.206, 3.668], [10.089, 2.936, 11.873], [2.052, 0.469, 0.147], [1.149, 4.523, 10.805], [10.637, 1.05, 1.126], [6.951, 7.183, 8.535], [3.771, 5.546, 2.592], [3.676, 1.922, 5.965], [7.102, 5.003, 1.194], [10.625, 6.194, 9.556], [6.076, 6.922, 0.226], [3.259, 0.453, 2.465], [1.569, 4.118, 6.991], [1.343, 4.775, 0.855], [5.565, 0.671, 5.404]]}}, "run_times": ["melt and quenches on learned NEPs in LAMMPS, and an anneal on PET-MAD-S 1.6, 6 runs (100 atoms): 3,881 to 4,265 s each on 4 vCPUs (AMD EPYC).", "r²SCAN+rVV10 relaxation in VASP, 6 runs (100 atoms): 253 to 948 s each on 16 vCPUs (AMD EPYC, Intel Xeon).", "a step, with no result, 4 runs: 47 to 83 s each on 16 vCPUs (AMD EPYC, Intel Xeon).", "r²SCAN+rVV10 elastic constants in VASP, 6 runs (100 atoms): 737 to 1,546 s each on 16 vCPUs (AMD EPYC, Intel Xeon).", "HSE06 levels in VASP, 4 runs (100 atoms): 106 to 173 s each on 16 vCPUs (AMD EPYC, Intel Xeon).", "r²SCAN optical spectrum in VASP, 4 runs (100 atoms): 480 to 659 s each on 16 vCPUs (AMD EPYC)."]}